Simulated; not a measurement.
{"property": "adsorption energy", "adsorbate": "WF6", "adsorbate_name": "tungsten hexafluoride", "adsorbate_formula": "F6W", "surface": "bare Cu₂O(111)", "series": ["Adsorption of compounds of W on bare Cu₂O(111), changing the ligands", "Adsorption of the compounds MF6 on bare Cu₂O(111), changing the central atom M", "Adsorption of WF6 on bare oxides, changing the oxide"], "definition": "The energy of the slab with one adsorbate, less those of the relaxed clean slab and the free adsorbate, so that a negative one means binding. It has no zero-point, thermal or spin–orbit term.", "method": "Plane-wave PAW DFT, with a dipole correction and Gaussian smearing of 0.01 eV, extrapolated to none. r²SCAN+rVV10 relaxed the slabs at a cutoff of 570 eV with the Γ point. rev-vdW-DF2, RPBE-D3, HSE06-D3 and ωB97M-V are self-consistent single points on those structures, at 510 eV (570 for ωB97M-V). D3 is the dftd3 library's, with zero damping for RPBE and Becke–Johnson damping for HSE06. The free adsorbate is in a box, at Γ. The DFT code's cutoffs are the middle of a smooth edge, and its single points have its search for lower electronic states. The slab's runs have no spin, and that with the adsorbate was tested for a magnetic state.", "slab": "The slab was cut from the bulk crystal, with 4 trilayers, of which the lowest 2 are held. Its back is bare and relaxed. Its cell has 32 O and 64 Cu, and one adsorbate on one side, which is 0.81 per nm².", "search": "The learned potential PET-MAD with D3 and another learned potential proposed poses from 240 starts and 48 further moves. DFT took a few steps in 10 trials, and went on to relax 3. The search was for the whole molecule, and didn't look for its reactions, whose products may lie much lower. Starts were put in contact, so a barrier may lie between the gas and a structure here.", "known_errors": "Against 25 measured energies of small molecules on bare MgO, TiO₂ and ZnO, r²SCAN+rVV10 passed our check. It missed them by 0.12 eV on average (20% of their mean), always binding too strongly, and changes between like cases by 0.08 eV (23%). The other methods' errors in the energies were 9% in rev-vdW-DF2, 17% in RPBE-D3, 24% in HSE06-D3 and 19% in ωB97M-V. None of those adsorbates had F or W, so this case counts as unchecked. In 76 adsorptions of molecules on silicon and, less often, its oxide and nitride, mostly weak ones, the mean differences from our values corrected to CCSD(T) were 8% (0.05 eV) for r²SCAN+rVV10, 10% for rev-vdW-DF2, 12% for ωB97M-V, 15% for RPBE-D3 and 17% for HSE06-D3. In 70 random cases, two searches that were at least as thorough as this one differed by over 0.05 eV in five (by up to 1.2 eV, or about 50%), and in a sixth only one of them found a minimum with the molecule whole. So a lower structure is missed in a few per cent or more. In 25 cases, 1.3 to 2 times the area moved the energy by 0.02 eV on average (1%), and 0.19 at most. In 27 cases on nine crystalline faces, a slab half as thick again moved it by 0.01 eV on average (1%) and 0.08 at most, but on rutile TiO₂(110) the thickness moved it by up to 0.3 eV (12%).", "notes": ["This is the stoichiometric face, whose singly bonded Cu have sunk sideways, 1.6 Å from their sites, and move easily. A face without them may be more stable, and wasn't tried.", "Relaxed again without the adsorbate, the slab ended 0.11 eV below its first form in r²SCAN+rVV10, and the energies count from that lower one. The search was then made again on the lowered slab, and its counts are of that second one."], "adsorption_energy_eV": {"r²SCAN+rVV10": -1.4, "rev-vdW-DF2": -0.87, "RPBE-D3": -0.74, "HSE06-D3": -1.38, "ωB97M-V": -1.4}, "agreement": "The 5 functionals agree on the sign. They span 0.66 eV, or 47% of r²SCAN+rVV10's value.", "log10_of_the_desorption_rate_per_s": {"about": "Only an estimate, which takes the binding energy for the barrier. Its prefactor of 1e16 per second is assumed, and could be off by two or three powers of ten. Each 0.1 eV of error in the energy is about another, and r²SCAN+rVV10 mostly binds too strongly, so the true rate is probably higher, and may lie outside the range. A reaction may come first.", "150 °C": {"r²SCAN+rVV10": -1, "range_over_the_functionals": [-1, 7]}, "300 °C": {"r²SCAN+rVV10": 4, "range_over_the_functionals": [4, 9]}}, "in_r²SCAN+rVV10": {"geometry": {"about": "A bond here is a distance within 0.4 Å of the sum of two covalent radii, or 0.3 Å with H.", "binding": "Its W is bonded to 1 O of the surface; 2 of its F are each bonded to 1 Cu of the surface.", "bonds_to_the_surface": {"adsorbate W (which had bonds to 6 F) to surface O (which had bonds to 3 Cu)": {"ang": [1.92], "bond_index_ICOBI": [0.85]}, "adsorbate F (which had bonds to 1 W) to surface Cu (which had bonds to 1 O)": {"ang": [1.88, 1.88], "bond_index_ICOBI": [0.23, 0.22]}}, "height_of_its_lowest_F_over_the_outermost_O_ang": 1.12, "its_most_changed_bonds_free_and_adsorbed_ang": {"W–F": [[1.838, 2.106], [1.838, 2.088], [1.838, 1.879], [1.838, 1.863]]}, "largest_move_in_the_slab_but_for_H_ang": {"Cu": 1.27}, "shortest_distance_to_its_periodic_images_ang": 8.14}, "parts_of_the_energy_eV": {"straining_the_slab": 1.24, "straining_the_adsorbate": 3.46, "joining_the_two_in_those_shapes": -6.1}, "rVV10's_term_within_the_whole_eV": -0.43, "bader_charges_e": {"net_on_the_adsorbate's_atoms": -0.43, "at_its_closest_bonds_before_and_after": {"adsorbate W (which had bonds to 6 F)": [3.51, 3.35], "surface O (which had bonds to 3 Cu)": [-1.07, -1.14], "adsorbate F (which had bonds to 1 W)": [-0.58, -0.7], "surface Cu (which had bonds to 1 O)": [0.33, 0.63]}}, "dipole_of_the_free_adsorbate_debye": 0.0, "shift_of_the_vacuum_level_on_adsorption_eV": 0.92, "other_relaxed_structures": [{"binding": "1 of its F is bonded to 1 Cu of the surface.", "closest_bonds": ["adsorbate F (which had bonds to 1 W) to surface Cu (which had bonds to 1 O), 1.95 Å"], "energy_from_the_same_zero_eV": -0.76}], "structure": {"about": "In Å, from the slab's nearest atom, with z along the outward normal.", "cell_ang": [[11.965, 0.0, 0.0], [-5.982, 10.362, 0.0], [0.0, 0.0, 30.0]], "adsorbate": ["W -2.53 -0.72 2.47", "F -3.52 -2.31 2.68", "F -3.38 -0.26 4.05", "F -2.43 1.13 2.30", "F -0.60 -0.28 1.75", "F -4.42 -0.18 1.77", "F -1.32 -1.57 3.55"], "nearest_atoms_of_the_slab": ["Cu 0.00 0.00 0.00", "Cu -5.13 0.01 0.04", "O -2.51 -1.36 0.67", "Cu -3.89 -2.34 -0.16", "O -2.58 2.07 -0.43", "Cu -1.21 -2.39 -0.26", "Cu -2.58 0.15 -0.58", "Cu -0.97 2.81 0.07", "Cu -4.29 2.66 -0.10", "O 0.40 0.09 -1.79", "O -5.71 0.02 -1.71", "O -5.30 -3.51 -0.40", "O -5.85 3.25 0.59"]}}, "orbital_levels_from_the_vacuum_eV": {"about": "A thin slab's edges differ from a thick crystal's, and may be those of either face. An empty level within 1.2 eV of the vacuum is left out.", "r²SCAN+rVV10": {"free_adsorbate": {"highest_filled": -11.17, "lowest_empty": -5.23}, "clean_slab_on_the_mesh": {"highest_filled": -5.04, "lowest_empty": -4.18}, "with_the_adsorbate_on_the_mesh": {"highest_filled": -5.89, "lowest_empty": -5.19, "shares_of_those_on_the_adsorbate": [0.0, 0.68]}}, "HSE06": {"free_adsorbate": {"highest_filled": -12.37, "lowest_empty": -4.98}, "clean_slab_on_the_mesh": {"highest_filled": -5.63, "lowest_empty": -3.61}, "with_the_adsorbate_on_the_mesh": {"highest_filled": -6.45, "lowest_empty": -5.01, "shares_of_those_on_the_adsorbate": [0.0, 0.8]}}}, "runs_below": "They are those on the slab with its adsorbate, and any that ran out of memory. The references' had like inputs, and are left out with their warnings. The first steps were stopped after six on purpose, which the DFT code can call a failure.", "run_times": ["relaxations with a learned potential, and not DFT, 2 runs (103 atoms): 14 to 31 s each on one shared H100.", "search for poses with the learned potential PET-MAD-S 1.6.0 and D3, 2 runs (103 atoms): 793 to 1,047 s each on 16 vCPUs (Intel Xeon).", "r²SCAN+rVV10 first steps from several poses in the DFT code, 6 runs (103 atoms): 122 to 555 s each on 8 vCPUs (AMD EPYC).", "r²SCAN+rVV10 relaxation, 6 runs (103 atoms): 42 to 519 s each on 8 vCPUs (AMD EPYC, Intel Xeon).", "r²SCAN+rVV10 single point, 2 runs (103 atoms): 255 to 344 s each on 8 vCPUs (AMD EPYC).", "run in the DFT code that needed more memory, 2 runs: 354 to 677 s each on 8 vCPUs (AMD EPYC).", "r²SCAN+rVV10 single point (103 atoms): 569 s on 16 vCPUs (AMD EPYC).", "rev-vdW-DF2 and RPBE single points (103 atoms): 37 s on 8 vCPUs (AMD EPYC).", "HSE06 single point (103 atoms): 794 s on 8 vCPUs (Intel Xeon).", "ωB97M-V single point (103 atoms): 1,063 s on 16 vCPUs (AMD EPYC)."]}